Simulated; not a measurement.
{"formula": "ScAlTeO6", "space_group": "P-31c", "property": "point defect", "of": {"defect": "Ce on Sc's site"}, "method": {"name": "HSE06 supercell at one k-point, with the atoms held where r²SCAN left them after a search in PBEsol, and corrected for its size", "program": "VASP 6.6.1, with our DFT code for the band gap and the permittivities, and pydefect 0.10.1 for the correction", "known_error": "Levels of a 4f shell weren't checked against measurement, but in r²SCAN Eu's lay 1.1 and 2.9 eV nearer the valence band, in two crystals, than an empirical model of spectra puts them."}, "notes": ["Charges from +1 to −3 were calculated, in a supercell of 72 atoms whose images lie 9.9 Å apart. There, at one mean-value k-point, away from Γ, VASP relaxed 16 defect structures with PBEsol, and then, with r²SCAN, the best at each charge that the defect held. A relaxation stops, often at its first step in the second functional, once it is predicted to gain under 4 meV more in the first or 8 meV in the second, and that gain is counted. One that runs out of steps may have up to 50 meV left. The size correction (after Kumagai and Oba) uses a static permittivity of 13.3 to 13.4 by axis.", "Each charge's spin was chosen at a k-point that splits degenerate levels, and in PBEsol unless another came close there, so a higher one may be the true one. Only the nearest neighbours are listed, so longer bonds may be left out.", "The remaining notes are on the crystal's structure and ground state.", "The gap in r²SCAN is typically 20 to 30% too narrow, by our tests."], "caution": "Some of these results are doubtful; see the notes after them.", "structure": {"cell": {"a": 4.957, "c": 9.149}, "sites": [["Sc", "2b", 0, 0, 0], ["Al", "2c", "1/3", "2/3", 0.25], ["Te", "2d", "2/3", "1/3", 0.25], ["O", "12i", 0.0026, 0.355, 0.1361]], "relaxed_in": "r²SCAN", "starting_structure": "a calculated one from the Alexandria database"}, "values": {"host_band_gap_eV": 5.29, "stable_charges": null, "transition_levels": [{"charges": "+1/0", "above_valence_band_eV": 2.89, "below_conduction_band_eV": 2.4}, {"charges": "0/-2", "above_valence_band_eV": null, "below_conduction_band_eV": null}, {"charges": "-2/-3", "above_valence_band_eV": null, "below_conduction_band_eV": null}]}, "ground_state": {"method": "r²SCAN", "program": "our DFT code", "energy_above_hull_meV_per_atom": 24, "magnetic_order": "none"}, "notes_on_the_results": {"notes": ["VASP then ran HSE06 on five of the defect's structures and on the perfect cell, with the atoms held. Those are the states that were stable in r²SCAN or might become so, with any other spin that lay lowest in PBEsol but that neither of the two could hold, and the hybrid hasn't tested any other charge. The valence-band top is the perfect cell's highest level, moved by r²SCAN's step from its k-point to the true top, and the gap of 5.3 eV is HSE06's by our DFT code. These values leave out spin–orbit coupling, which hardly changes the ground state's gap.", "The study in r²SCAN has these doubts. At a charge of −3, but for the move of the conduction-band bottom to HSE06's, electrons are bound hardly more deeply than in the perfect crystal, if at all, and may lie on the host. So that charge isn't counted. The closed shell at a charge of −1 came out unstable beside a stable open one, from whose structure it wasn't started. So a lower form or spin of it may have been missed, and its energy and levels aren't settled. Whether a charge more negative than −2 is stable isn't known, since that turns on an energy that this method can't give. The hybrid ran only on its structures, so a level beside a charge of −1 and −3 isn't settled here either.", "As the Fermi level rises through the gap, the defect's charge seems to go from +1 to 0, then −2, then −3. (+1/0) lies 2.89 eV above the valence-band top and 2.40 eV below the conduction-band bottom. (0/−2) isn't settled, and came out 4.58 eV above the valence-band top and 0.71 eV below the conduction-band bottom. It takes more than one electron at once (negative U), and there the charge −1 lies 1.04 eV higher. (−2/−3) isn't settled, and came out 5.02 eV above the valence-band top and 0.27 eV below the conduction-band bottom.", "Counting from the valence-band top, the study from r²SCAN's energies, in the same gap, has (+1/0) at 3.34 eV; (0/−2) at 4.61 eV; (−2/−3) at 5.03 eV. Not all of that study's levels are settled.", "At a charge of +1, it has 6 O at 2.24 Å, where Sc had 6 O at 2.15 Å. At a charge of 0, with one unpaired electron and 98% of the atoms' spin on one Ce, it has 6 O at 2.32 Å, where Sc had 6 O at 2.15 Å. At a charge of −2, with one unpaired electron and 98% of the atoms' spin on one Ce, it has 6 O at 2.23 to 2.35 Å, where Sc had 6 O at 2.15 Å. At a charge of −3, with two unpaired electrons and 53% of the atoms' spin on one Ce, it has 6 O at 2.23 to 2.36 Å, where Sc had 6 O at 2.15 Å.", "Where Ce has a partly filled d or f shell, its levels are less sure, since its structures and spins come from semilocal functionals, and a hybrid too can misplace such a shell. Spin–orbit coupling is left out, though it is strong in the f shell of Ce. That near the conduction-band bottom, and at so high a charge, (−2/−3) may not lie in the gap at all, given the error of the correction for the cell's size.", "In r²SCAN another spin lay about as low at a charge of −3. The hybrid may not have been run with that spin, so such a charge may be more stable than it seems here.", "HSE06 often makes so wide a gap too narrow, by a few tenths of an eV or, in the widest, by over 2 eV, so levels may lie further from one edge or both than is given, and one just inside the true gap may be missed."]}, "run_times": {"this_property": ["Our DFT code, r²SCAN single point (18 atoms, 75 k-points): 7 s on 4 vCPUs (AMD EPYC).", "Our DFT code, HSE06 single point with band energies (18 atoms, 32 k-points, bands at 3 k-points): 35 s on 16 vCPUs (AMD EPYC).", "Our DFT code, r²SCAN single point with band energies (18 atoms, 144 k-points, bands at 4 k-points): 12 s on 4 vCPUs (AMD EPYC).", "Our DFT code, r²SCAN DFPT Γ-point phonons, permittivity and Born charges with their ground state (18 atoms, 75 k-points, further k-points of its own for the field's response): 35 s on 16 vCPUs (AMD EPYC).", "pydefect, finite-size charge corrections, 23 runs: 1 to 3 s each on 4 vCPUs, summing to 46 s.", "Its runs, timed or not, include those on the perfect crystal, and the semilocal search for the defect's structures."]}}